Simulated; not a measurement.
{"formula": "YPd2Al2", "space_group": "I4/mmm", "property": "plasma frequency and Fermi velocity", "method": {"name": "r²SCAN", "program": "The DFT code and BoltzTraP2 26.3.1", "known_error": "In our tests on 28 metals, its plasma frequencies missed the measured ones by 13% in the median and were mostly too high, most of all in the magnets Fe and FeSn, at 1.7 and 2.6 times the measured."}, "notes": ["BoltzTraP2 interpolated the bands from 525 irreducible k-points. The sums over the Fermi surface are at 300 K, without spin–orbit coupling. The plasma frequency is Drude's, unscreened. All electrons are taken to have one mean free path λ, which isn't calculated. Correlations that make electrons heavier are left out."], "structure": {"cell": {"a": 4.064, "c": 11.216}, "sites": [["Y", "2a", 0, 0, 0], ["Pd", "4e", 0, 0, 0.3811], ["Al", "4d", 0, 0.5, 0.25]], "relaxed_in": "r²SCAN", "starting_structure": "a calculated one from the Open Quantum Materials Database"}, "values": {"plasma_frequency_eV": 6.31, "rms_fermi_velocity_1e5_m_per_s": 7.27, "resistivity_times_mean_free_path_1e-16_ohm_m2": 9.31, "lowest_plasma_frequency_eV": 4.78, "highest_plasma_frequency_eV": 6.95, "resistivity_times_mean_free_path_along_best_axis_1e-16_ohm_m2": 7.53, "resistivity_times_mean_free_path_along_worst_axis_1e-16_ohm_m2": 17.7}, "ground_state": {"method": "r²SCAN", "program": "dft", "energy_above_hull_meV_per_atom": 62, "magnetic_order": "none"}, "notes_on_the_results": {"notes": ["The plasma frequency is 6.95 eV in the ab plane and 4.78 along c, with a root mean square of 6.31. On their own k-mesh, these sums have 0.53 states per eV and atom at the Fermi level.", "The resistivity times λ is 7.53 × 10⁻¹⁶ Ω m² in the ab plane and 17.7 along c, with a harmonic mean of 9.31.", "The remaining notes are on the crystal's structure and ground state.", "Another structure of this formula, one built by analogy in space group P4/nmm, lies 29 meV per atom below the crystal."]}, "run_times": {"this_property": ["r²SCAN single point with band energies, 4 runs (5 atoms, 512 k-points): from 8 s (bands at 187 k-points) to 17 s (bands at 320 k-points) on 4 vCPUs (Intel Xeon), summing to 53 s.", "r²SCAN single point with band energies (5 atoms, 512 k-points, bands at 525 k-points): 6 s on 16 vCPUs (AMD EPYC).", "BoltzTraP2, band interpolation and Boltzmann transport, 3 runs (5 atoms, 5 bands): from 8 s (187 irreducible k-points) to 12 s (89 irreducible k-points) on 4 vCPUs (AMD EPYC), summing to 31 s.", "Together these used 7.2 vCPU-minutes."]}}